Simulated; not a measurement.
{"formula": "Sc2Ti4Cu3N3", "space_group": "C2/c", "property": "Bader charges", "method": {"name": "r²SCAN, with Bader's analysis of the density", "program": "our DFT code", "known_error": "In our tests on over 100 crystals, our DFT code's and VASP's mean charges of an element differed by 0.01 e in the median, and by about 0.3 e at most, in perchlorates, where our DFT code's match a calculation with all the electrons."}, "notes": ["A Bader charge is not an oxidation state: in a salt it's usually smaller, and in an alloy it also counts how the atoms share the space.", "Our own script averages the atoms' charges, and gives any maximum of the density on a bond between two like atoms of a non-metal or metalloid to those atoms.", "Electrons between the atoms, as in an electride, count as an atom's unless the density has a maximum there."], "values": {"mean_charges_e": {"Sc": 1.6, "Ti": 1.46, "Cu": -1.12, "N": -1.89}, "mean_basin_volumes_Å3": {"Sc": 11.0, "Ti": 9.8, "Cu": 19.5, "N": 11.9}}, "structure": {"cell": {"a": 9.055, "b": 5.234, "c": 13.451, "beta": 103.18}, "sites": [["Sc", "8f", 0.0438, 0.0821, 0.8875], ["Ti", "8f", 0.1105, 0.4104, 0.0826], ["Ti", "8f", 0.2255, 0.4185, 0.4174], ["Cu", "4e", 0, 0.4314, 0.25], ["Cu", "8f", 0.2413, 0.1565, 0.2503], ["N", "4c", 0.25, 0.25, 0], ["N", "8f", 0.0838, 0.2515, 0.5]], "relaxed_in": "r²SCAN", "starting_structure": "a calculated one from the Open Quantum Materials Database"}, "ground_state": {"method": "r²SCAN", "program": "our DFT code", "energy_above_hull_meV_per_atom": 78, "magnetic_order": "none"}, "run_times": {"this_property": ["Our DFT code, r²SCAN single point with Bader charges (24 atoms, 300 k-points): 76 s on 16 vCPUs (Intel Xeon)."]}}